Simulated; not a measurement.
{"formula": "Ca5Al2Bi6", "space_group": "Pbam", "property": "surface energy and work function", "of": {"face": "(0 1 0)", "termination": "Ca, with Bi at 1.34 Å beneath it as cut"}, "method": {"name": "r²SCAN+rVV10 on a slab", "program": "dft", "known_error": "In our r²SCAN tests, work functions were 0.2 eV too low on average and up to 0.7 (37 faces of 16 crystals), and five elements' mean surface energies within 21% of measurement; compounds' are untested."}, "notes": ["The surface stress is rough: in our test on one face of a metal, it went from 0.8 to 1.9 N/m with the mesh and the thickness.", "The cut parts a slightly buckled plane of atoms, and a face that ends in the whole plane can have very different values.", "The cut breaks 17.7 Ca–Bi (3.27 to 3.29 Å) and 5.9 Ca–Ca (3.75 Å) bonds per nm², for the two new faces together.", "The slab is bare and stoichiometric. A learned potential (PET-OMat) chose its cut and starting positions, from which r²SCAN+rVV10 relaxed it. A reconstruction may have been missed, and no other thickness was tried.", "The values leave out spin–orbit coupling."], "values": {"surface_energy_J_per_m2": 0.79, "work_function_eV": 2.5, "tensile_surface_stress_averaged_over_directions_N_per_m": -0.2, "outer_atoms_move_out_from_slab_middle_A": {"Ca": -0.44}}, "structure": {"cell": {"a": 7.496, "b": 23.339, "c": 4.534}, "sites": [["Ca", "2a", 0, 0, 0], ["Ca", "4g", 0.0426, 0.4109, 0], ["Ca", "4g", 0.2344, 0.2457, 0], ["Al", "4h", 0.1867, 0.1215, 0.5], ["Bi", "4g", 0.0298, 0.8638, 0], ["Bi", "4h", 0.0076, 0.6883, 0.5], ["Bi", "4h", 0.2038, 0.5034, 0.5]], "relaxed_in": "r²SCAN+rVV10", "starting_structure": "a calculated one from the Materials Project", "slab": {"atoms": 26, "thickness_A": 23.3, "surface_cell": {"a": 4.53, "b": 7.5, "gamma": 90.0}}}, "ground_state": {"method": "r²SCAN+rVV10", "program": "dft", "energy_above_hull_meV_per_atom": 0, "magnetic_order": "none"}, "notes_on_the_results": {"notes": ["Another cut of this face gives 0.75 J/m²."]}, "run_times": {"this_property": ["The learned potential PET-OMat, first guess at the structure, which DFT may not use (26 atoms): 8 s on 4 vCPUs (AMD EPYC).", "The learned potential PET-OMat, screening and relaxations of candidate slabs, 3 runs (at most 112 atoms): from 75 s (1 face) to 6.2 min (13 faces) on 16 vCPUs, summing to 9.7 min.", "r²SCAN+rVV10 relaxation in a fixed cell, 5 runs (cell with vacuum): from 59 s (26 atoms, 40 k-points, 5 steps) to 6.3 min (104 atoms, 8 k-points, 7 steps) on 16 vCPUs (AMD EPYC), summing to 16 min.", "r²SCAN+rVV10 single point, 10 runs: from 66 s (26 atoms, 324 k-points) to 4.7 min (104 atoms, 12 k-points, cell with vacuum) on 16 vCPUs, summing to 20 min.", "Together these used 12 vCPU-hours.", "These runs were for 5 cuts of its faces together."]}}